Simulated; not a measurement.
{"formula": "Y3Ir2Si3", "space_group": "Cmcm", "property": "relaxed structure and formation energy", "method": {"name": "r²SCAN", "program": "dft", "known_error": "On alloys and other crystals with few anions or none in our tests, it missed measured formation enthalpies by 0.05 eV per atom and volumes by 1.5% on average. Its competing phases and elements may have used any of our builds. Put on one zero, their energies agreed within 0.13 meV per atom in nine of ten, but about one magnetic run in fifty ended in another state."}, "notes": ["A learned potential took the relaxation's first steps, and DFT finished it. No distortion of lower symmetry was looked for, except any that an order of spins or orbitals brings, so the crystal may be unstable against one.", "The values with spin–orbit coupling rest on a further run, with no atom moved. All the others leave it out.", "The hull is built from a list of measured and predicted phases of these elements, in the same method. Most of those were relaxed by a learned potential and then loosely by DFT, which in a few left the potential's cell as it was.", "In our tests the cohesive energies of 22 transition metals missed by 0.4 eV per atom on average, and a compound carries its elements' errors in proportion.", "The states at the Fermi level are averaged over about 0.1 eV.", "A label such as Y1 counts that element's sites, in the structure's order.", "The formation energy is relative to hcp Y (ferromagnetic in r²SCAN, unlike the real metal; the moments lower that metal by about 40 meV per Y atom), fcc Ir and diamond Si.", "Our list of phases has no other structure of this formula, so none was compared."], "structure": {"cell": {"a": 4.186, "b": 10.673, "c": 13.628}, "sites": [["Y", "4c", 0, 0.1445, 0.25], ["Y", "8f", 0, 0.4225, 0.1151], ["Ir", "8f", 0, 0.2865, 0.5812], ["Si", "4c", 0, 0.8339, 0.25], ["Si", "8f", 0, 0.1132, 0.039]], "relaxed_in": "r²SCAN", "before_relaxation": {"source": "a calculated one, made by putting other elements into a structure from the Materials Project or the Crystallography Open Database and relaxing it with the learned potential PET-OMat", "space_group": "Cmcm", "cell": {"a": 4.188, "b": 10.697, "c": 13.693}, "sites": [["Y", "4c", 0, 0.1446, 0.25], ["Y", "8f", 0, 0.424, 0.1151], ["Ir", "8f", 0, 0.2875, 0.5838], ["Si", "4c", 0, 0.8346, 0.25], ["Si", "8f", 0, 0.1138, 0.0378]]}}, "values": {"formation_energy_eV_per_atom": -1.073, "energy_above_hull_meV_per_atom": 9, "cohesive_energy_eV_per_atom": 6.15, "band_gap_eV": 0.0, "states_at_fermi_level_per_eV_per_atom": 0.46, "unenhanced_sommerfeld_coefficient_mJ_per_K2_per_mol_of_atoms": 1.07, "density_g_per_cm3": 8.02, "volume_Å3_per_atom": 19.03, "magnetic_order": "none", "formation_energy_with_spin_orbit_eV_per_atom": -1.069, "band_gap_with_spin_orbit_eV": 0.0, "states_at_fermi_level_with_spin_orbit_per_eV_per_atom": 0.44, "dimensions_of_bonding": 3, "is_polar": false, "nearest_neighbours_Å": {"Ir–Si": 2.42, "Y–Si": 2.9}, "neighbours": {"Y1": "5 Si (2 at 2.90, 2 at 2.91 and 1 at 3.31 Å), 4 Ir at 3.20 Å and 6 Y (2 at 3.49 and 4 at 3.66 Å)", "Y2": "7 Si at 2.94 to 3.46 Å, 4 Ir (1 at 3.04, 2 at 3.09 and 1 at 3.14 Å) and 5 Y at 3.49 to 3.68 Å", "Ir": "4 Si (2 at 2.42, 1 at 2.47 and 1 at 2.63 Å), 6 Y at 3.04 to 3.20 Å and 2 Ir at 3.14 Å", "Si1": "2 Ir at 2.63 Å (122° apart) and 7 Y (2 at 2.91, 4 at 2.94 and 1 at 3.31 Å)", "Si2": "3 Ir (2 at 2.42 and 1 at 2.47 Å), 1 Si at 2.64 Å and 5 Y (1 at 2.90, 2 at 2.99 and 2 at 3.10 Å) [1 more Y at 3.46 Å]"}, "lowest_mixture_of_other_formulas": [{"formula": "YIrSi", "space_group": "Pnma", "share_of_atoms": 0.562, "formation_energy_eV_per_atom": -1.143, "structure_is_from": "the Materials Project"}, {"formula": "Y3IrSi3", "space_group": "C2/m", "share_of_atoms": 0.438, "formation_energy_eV_per_atom": -1.004, "structure_is_by_analogy": true}], "energy_above_that_mixture_meV_per_atom": 9}, "notes_on_the_results": {"notes": ["The relaxed crystal is itself among the listed phases, one built by analogy with a form of Y₃Rh₂Si₃.", "No lower state came from starting with parallel or opposed spins."]}, "run_times": {"relaxation_and_ground_state": ["The learned potential PET-MAD, first guess at the structure, which DFT may not use (16 atoms): 13 s on 4 vCPUs (AMD EPYC).", "r²SCAN single point, 3 runs (16 atoms): from 18 s (120 k-points, light settings) to 29 s (40 k-points, spin-polarised) on 4 vCPUs (AMD EPYC), summing to 67 s.", "r²SCAN single point, 9 runs: from 10 s (16 atoms, 120 k-points, spin-polarised, light settings) to 50 s (32 atoms, 90 k-points, spin-polarised, light settings) on 16 vCPUs (AMD EPYC), summing to 2.8 min.", "r²SCAN relaxation (16 atoms, 180 k-points, 6 steps): 14 s on 16 vCPUs (AMD EPYC).", "r²SCAN single point with band energies (16 atoms, 180 k-points, bands at 150 k-points): 18 s on 16 vCPUs (AMD EPYC).", "r²SCAN single point with density of states (16 atoms, 96 k-points, 768-point k-mesh for the density of states): 16 s on 16 vCPUs (AMD EPYC).", "r²SCAN+SOC single point with density of states (16 atoms, 96 k-points, 768-point k-mesh for the density of states): 50 s on 16 vCPUs (AMD EPYC).", "Together these used 75 vCPU-minutes."]}}